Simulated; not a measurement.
{"formula": "Ca3Ce2HfP6", "space_group": "C2/m", "property": "band gap", "method": {"name": "HSE06, without phonons or spin–orbit coupling, but for the values that name the coupling", "program": "dft", "known_error": "In our three tests on gaps that end in an empty f level, HSE06 without spin–orbit coupling lay 0 to 1.1 eV above the measured optical gap."}, "notes": ["The change that spin–orbit coupling makes to the gap is from HSE06 made self-consistent with it.", "Coordinates of k are in the reciprocal axes of the conventional cell.", "The remaining notes are on the crystal's structure and ground state.", "r²SCAN leaves the 4f electron of trivalent Ce at the Fermi level, which can make an insulator a metal. A partly filled 4f shell has several states in r²SCAN, and a calculation can end in one that is up to 0.1 eV per atom above the lowest."], "caution": "The crystal's structure or ground state is in some doubt; see the notes after the results.", "structure": {"cell": {"a": 6.993, "b": 12.117, "c": 7.034, "beta": 109.43}, "sites": [["Ca", "2a", 0, 0, 0], ["Ca", "4g", 0, 0.3314, 0], ["Ce", "4h", 0, 0.1664, 0.5], ["Hf", "2d", 0, 0.5, 0.5], ["P", "4i", 0.2577, 0, 0.7278], ["P", "8j", 0.2354, 0.3405, 0.7282]], "relaxed_in": "r²SCAN", "starting_structure": "a calculated one from the Alexandria database"}, "values": {"band_gap_eV": 0.75, "gap_type": "indirect", "valence_top_at": "Γ", "conduction_bottom_at": "zone-boundary point k = (0, 1, 0)", "least_direct_gap_eV": 1.29, "least_direct_gap_at": "zone-boundary point k = (0.5, 0.5, −0.5)", "band_gap_with_spin_orbit_eV": 0.74, "least_direct_gap_with_spin_orbit_eV": 1.17}, "ground_state": {"method": "r²SCAN", "program": "dft", "energy_above_hull_meV_per_atom": 13, "band_gap_eV": 0.65, "band_gap_with_spin_orbit_eV": 0.62, "magnetic_order": "none"}, "notes_on_the_results": {"notes": ["The remaining notes are on the crystal's structure and ground state.", "Its Ce comes out tetravalent, with no moment, which is doubtful in a compound without N, O, F or Cl: in our tests Ce was trivalent in all 30 such compounds that had a gap and a measured structure, though most of their formulas ask for that. So the real crystal, if it exists, may have moments on Ce, and then a narrower gap or none, whatever the method's usual error."]}, "run_times": {"this_property": ["HSE06 single point with band energies, 2 runs (12 atoms, bands at 2 k-points): 65 s (18 k-points) and 2.5 min (4×4×4 k-mesh) on 16 vCPUs (Intel Xeon).", "HSE06+SOC single point with band energies (12 atoms, 18 k-points, bands at 2 k-points): 6.2 min on 16 vCPUs (Intel Xeon).", "Together these used 2.6 vCPU-hours."]}}